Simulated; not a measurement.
{"formula": "Ti3AlC2", "space_group": "P6_3/mmc", "property": "the elastic constants, and the bulk, shear and Young's moduli", "method": {"name": "small strains, starting from the crystal as relaxed in r²SCAN", "program": "our DFT code", "run_in": "r²SCAN", "as_run": ["Our DFT code strained the relaxed crystal, in r²SCAN."], "in_general": "The cell is strained slightly along each independent direction, its atoms are relaxed, and the elastic constants are read from the stresses, in the ground state's own method and magnetic order. The moduli are Hill's means for a dense polycrystal at 0 K. They say how a perfect crystal gives at first, and nothing of when it yields or breaks. Our DFT code, VASP or ABINIT gives the forces and stresses, and our own scripts fit the constants to them. Outside our DFT code they also relax the atoms, and they correct VASP's stress for its cutoff."}, "notes": ["Our DFT code strained the relaxed crystal, in r²SCAN."], "structure": {"cell": {"a": 3.069, "c": 18.631}, "sites": [["Ti", "2a", 0, 0, 0], ["Ti", "4f", "1/3", "2/3", 0.1271], ["Al", "2b", 0, 0, 0.25], ["C", "4f", "1/3", "2/3", 0.5694]], "relaxed_in": "r²SCAN", "starting_structure": "a calculated one from the Materials Project"}, "values": {"bulk_modulus_in_GPa": 168, "shear_modulus_in_GPa": 138, "Young's_modulus_in_GPa": 326}, "notes_on_the_results": {"notes": ["Elastic constants in GPa (atoms relaxed under strains of about 2%, x along a and y in the plane of a and b): C₁₁ = 380, C₁₂ = 79.9, C₁₃ = 70.9, C₃₃ = 319, C₄₄ = 129.", "A polycrystal, by Hill's mean: bulk modulus 168 GPa, shear modulus 138 GPa, Young's modulus 326 GPa, Poisson's ratio 0.18."]}, "run_times": {"this_calculation": ["Our DFT code, r²SCAN relaxation in a fixed cell for the elastic constants, 4 runs (12 atoms, 1,936 k-points): from 29 s (4 steps) to 3.6 min (5 steps) on 16 vCPUs, summing to 7.3 min."]}}